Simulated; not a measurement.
{"formula": "RbSb", "space_group": "P2_12_12_1", "property": "relaxed structure and ground state", "method": {"name": "MS2", "program": "VASP 6.6.1", "in_general": "The crystal is relaxed with density functional theory in VASP, a plane-wave PAW code, using MS2, a meta-GGA functional, with spin. DFT starts from a learned potential's guess (PET-MAD or PET-OMat) where that lies near the starting structure, and from the starting structure too where the guess goes far. A few collinear magnetic orders are tried wherever a moment survives, and the relaxation keeps the starting symmetry unless such an order lowers it. All this is at 0 K, for perfectly ordered crystals, without zero-point energy, spin–orbit coupling, a Hubbard U or long-range dispersion forces. VASP gives the energies, forces and stresses, and our own optimiser moves the atoms and the cell, with the stress corrected for the finite cutoff. In our tests, runs on one structure settled in states up to 0.17 eV per atom apart, and volumes were up to 8% too small."}, "values": {"volume_Å3_per_atom": 43.03, "density_g_per_cm3": 4.0, "formation_energy_eV_per_atom": -0.44, "band_gap_eV": 0.81, "least_direct_gap_eV": 0.81, "magnetic_order": "none"}, "structure": {"cell": {"a": 7.225, "b": 7.406, "c": 12.867}, "sites": [["Rb", "4a", 0.0945, 0.0992, 0.42], ["Rb", "4a", 0.1714, 0.3442, 0.7874], ["Sb", "4a", 0.0904, 0.5554, 0.5327], ["Sb", "4a", 0.174, 0.174, 0.1201]], "relaxed_in": "MS2", "starting_structure": "a measured one from the Crystallography Open Database", "before_relaxation": {"space_group": "P2_12_12_1", "cell": {"a": 7.197, "b": 7.315, "c": 12.815}, "sites": [["Rb", "4a", 0.0926, 0.1028, 0.4169], ["Rb", "4a", 0.1744, 0.3443, 0.7866], ["Sb", "4a", 0.0897, 0.5551, 0.5341], ["Sb", "4a", 0.174, 0.1701, 0.1194]]}}, "measured": ["Measured at an unlisted temperature: a = 7.197 Å, b = 7.315 Å and c = 12.815 Å (Zeitschrift für Naturforschung B 34, 1678, 1979; COD 7221396). The relaxed volume is 2.0% larger. In the measured cell, the relaxed fractional coordinates put every atom within 0.05 Å of its measured place."], "notes_on_the_results": {"notes": ["Relaxed RbSb: space group P2_12_12_1, 16 atoms in the primitive cell, 43.03 Å³ per atom, 4.00 g/cm³", "Neighbours: Rb1 has 7 Sb at 3.68 to 4.28 Å and 6 Rb (2 at 4.07 to 4.08 and 4 at 4.63 to 4.77 Å) [1 more Sb at 4.71 Å]. Rb2 has 8 Sb (5 at 3.67 to 3.82 and 3 at 4.31 to 4.54 Å) and 6 Rb at 4.07 to 4.77 Å. Sb1 has 2 Sb at 2.86 and 2.88 Å (117° apart) and 6 Rb at 3.67 to 3.87 Å [1 more Rb at 4.28 Å]. Sb2 has 2 Sb at 2.86 and 2.88 Å (110° apart) and 6 Rb at 3.68 to 4.31 Å [2 more Rb at 4.46 to 4.54 Å].", "Formation energy: −0.440 eV per atom, from bcc Rb (space group Im-3m) and rhombohedral Sb (space group R-3m).", "Magnetism: no moments survive from a start with parallel spins.", "Band gap (MS2): 0.81 eV, direct, at Γ."]}, "run_times": {"this_calculation": ["VASP, MS2 single point (16 atoms, 8 k-points, spin-polarised, light settings): 28 min on 4 vCPUs (AMD EPYC).", "The learned potential PET-OMat, finite-difference Hessian to precondition DFT's relaxation, 2 runs (16 atoms): 9 s each on 4 vCPUs.", "VASP, MS2 relaxation, 2 runs (16 atoms): 15 min (36 k-points, 3 steps) and 2.1 h (18 k-points, 10 steps) on 16 vCPUs.", "VASP, MS2 single point with band energies (16 atoms, 36 k-points, bands at 76 k-points): 24 min on 16 vCPUs (Intel Xeon).", "Together these used 46 vCPU-hours."]}}